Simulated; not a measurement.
{"formula": "WRh2Pt2", "space_group": "C2/m", "property": "Bader charges", "method": {"name": "r²SCAN, with Bader's analysis of the density", "program": "our DFT code", "known_error": "In our tests on over 100 crystals, our DFT code's and VASP's mean charges of an element differed by 0.01 e in the median, and by about 0.3 e at most, in perchlorates, where our DFT code's match a calculation with all the electrons."}, "notes": ["A Bader charge is not an oxidation state: in a salt it's usually smaller, and in an alloy it also counts how the atoms share the space.", "Our own script averages the atoms' charges, and gives any maximum of the density on a bond between two like atoms of a non-metal or metalloid to those atoms.", "Electrons between the atoms, as in an electride, count as an atom's unless the density has a maximum there.", "The values leave out spin–orbit coupling."], "structure": {"cell": {"a": 8.67, "b": 3.864, "c": 6.144, "beta": 134.65}, "sites": [["W", "2a", 0, 0, 0], ["Rh", "4i", 0.3927, 0, 0.1865], ["Pt", "4i", 0.2035, 0, 0.6027]], "relaxed_in": "r²SCAN", "starting_structure": "a calculated one from the Alexandria database"}, "values": {"mean_charges_e": {"W": 1.26, "Rh": -0.12, "Pt": -0.5}, "mean_basin_volumes_Å3": {"W": 12.8, "Rh": 14.0, "Pt": 16.2}}, "ground_state": {"method": "r²SCAN", "program": "our DFT code", "energy_above_hull_meV_per_atom": 49, "magnetic_order": "none"}, "run_times": {"this_property": ["Our DFT code, r²SCAN single point with Bader charges (5 atoms, 1,215 k-points): 28 s on 4 vCPUs (Intel Xeon)."]}}